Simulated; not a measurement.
{"formula": "NaCaAlH6", "space_group": "F-43m", "property": "relaxed structure and formation energy", "method": {"name": "r²SCAN", "program": "dft", "known_error": "On compounds other than oxides and halides in our tests, it missed measured formation enthalpies by 0.06 eV per atom and volumes by 1.6% on average. Its competing phases and elements may have used any of our builds. Put on one zero, their energies agreed within 0.13 meV per atom in nine of ten, but about one magnetic run in fifty ended in another state."}, "notes": ["A learned potential took the relaxation's first steps, and DFT finished it. No distortion of lower symmetry was looked for, except any that an order of spins or orbitals brings, so the crystal may be unstable against one.", "The hull is built from a list of measured and predicted phases of these elements, in the same method. Most of those were relaxed by a learned potential and then loosely by DFT, which in a few left the potential's cell as it was.", "The formation energy leaves out zero-point energy, which matters with so much hydrogen.", "The formation energy is relative to bcc Na, fcc Ca, fcc Al and H₂ molecules.", "Our list of phases has no other structure of this formula, so none was compared.", "The gap in r²SCAN is typically 20 to 30% too narrow, by our tests."], "values": {"formation_energy_eV_per_atom": -0.347, "energy_above_hull_meV_per_atom": 20, "cohesive_energy_eV_per_atom": 2.65, "band_gap_eV": 2.74, "gap_is_direct": true, "least_direct_gap_eV": 2.74, "density_g_per_cm3": 1.75, "volume_Å3_per_atom": 10.12, "magnetic_order": "none", "dimensions_of_bonding": 3, "is_polar": false, "nearest_neighbours_Å": {"Al–H": 1.72, "Ca–H": 2.53, "Na–H": 2.53}, "neighbours": {"Na": "12 H at 2.53 Å [NaH₁₂ cuboctahedron]", "Ca": "12 H at 2.53 Å [CaH₁₂ cuboctahedron]", "Al": "6 H at 1.72 Å [AlH₆ octahedron]", "H": "1 Al at 1.72 Å, 2 Na at 2.53 Å and 2 Ca at 2.53 Å"}, "shortest_distances_of_other_pairs_Å": {"Na–Al": 3.09, "Ca–Al": 3.09, "Na–Ca": 3.57}, "lowest_mixture_of_other_formulas": [{"formula": "Na5Al3H14", "space_group": "P4/mnc", "share_of_atoms": 0.489, "formation_energy_eV_per_atom": -0.239, "structure_is_from": "the Materials Project"}, {"formula": "CaAlH5", "space_group": "P2_1/c", "share_of_atoms": 0.311, "formation_energy_eV_per_atom": -0.374, "structure_is_from": "the Materials Project"}, {"formula": "CaH2", "space_group": "Pnma", "share_of_atoms": 0.2, "formation_energy_eV_per_atom": -0.673, "structure_is_from": "the Materials Project"}], "energy_above_that_mixture_meV_per_atom": 20}, "structure": {"cell": {"a": 7.141}, "sites": [["Na", "4a", 0, 0, 0], ["Ca", "4b", 0.5, 0.5, 0.5], ["Al", "4c", 0.25, 0.25, 0.25], ["H", "24g", 0.0088, 0.25, 0.25]], "relaxed_in": "r²SCAN", "before_relaxation": {"source": "a calculated one, made by putting other elements into a structure from the Materials Project or the Crystallography Open Database and relaxing it with the learned potential PET-OMat", "space_group": "F-43m", "cell": {"a": 7.175}, "sites": [["Na", "4a", 0, 0, 0], ["Ca", "4b", 0.5, 0.5, 0.5], ["Al", "4c", 0.25, 0.25, 0.25], ["H", "24g", 0.0083, 0.25, 0.25]]}}, "notes_on_the_results": {"notes": ["Through its 12 H, Na shares faces with 6 Ca and 4 Al, and corners with 12 Na. Through its 12 H, Ca shares faces with 6 Na and 4 Al, and corners with 12 Ca. Through its 6 H, Al shares faces with 4 Na and 4 Ca.", "No moments survive from a start with parallel spins.", "The band gap is direct, at X."]}, "run_times": {"relaxation_and_ground_state": ["The learned potential PET-MAD, first guess at the structure, which DFT may not use (9 atoms): 12 s on 4 vCPUs (AMD EPYC).", "r²SCAN single point, 2 runs (9 atoms): 5 s (432 k-points) and 7 s (5×5×5 k-mesh, spin-polarised) on 4 vCPUs (Intel Xeon).", "r²SCAN relaxation (9 atoms, 5×5×5 k-mesh, 4 steps): 6 s on 4 vCPUs (Intel Xeon).", "r²SCAN single point with band energies, 2 runs (9 atoms, 5×5×5 k-mesh): 4 s (bands at 3 k-points) and 7 s (bands at 29 k-points) on 4 vCPUs (Intel Xeon).", "Together these used 2.7 vCPU-minutes."]}}